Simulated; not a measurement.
{"formula": "Sn4SiTe6", "space_group": "Cc", "property": "spin–orbit splittings at the band edges", "method": {"name": "r²SCAN with spin–orbit coupling", "program": "dft", "known_error": "In our tests on 11 semiconductors with no atom heavier than tellurium, r²SCAN's split-off energies were typically 5% under the measured ones (in Carrier and Wei, arXiv:cond-mat/0403409), while its gaps are usually too narrow, and its spin splittings have had only one test against measurement (Sakano et al., arXiv:1205.3005)."}, "notes": ["The bands, and so the gap, were made self-consistent with spin–orbit coupling, with no atom moved.", "Coordinates of k are in the reciprocal axes of the conventional cell.", "The remaining notes are on the crystal's structure and ground state.", "Without spin–orbit coupling, a narrow gap in r²SCAN+rVV10 of a compound of Sb, Te, Hg or Tl can be too wide as well as too narrow.", "With spin–orbit coupling a gap in r²SCAN+rVV10 is usually too narrow, so it needn't be nearer the real one than the gap without."], "caution": "The crystal's structure or ground state is in some doubt; see the notes after the results.", "values": {"r²SCAN_gap_without_the_coupling_eV": 0.77, "r²SCAN_gap_with_the_coupling_eV": 0.59, "valence_top_at": "near k = (0.58, 0, −0.23)", "conduction_bottom_at": "near k = (0.54, 0.01, −0.2)", "valence_spin_splitting_meV": 77, "conduction_spin_splitting_meV": 100}, "structure": {"cell": {"a": 18.195, "b": 7.406, "c": 13.679, "beta": 120.86}, "sites": [["Sn", "4a", 0, 0.1056, 0], ["Sn", "4a", 0.0014, 0.3537, 0.2703], ["Sn", "4a", 0.179, 0.1315, 0.7968], ["Sn", "4a", 0.322, 0.287, 0.2002], ["Si", "4a", 0.2514, 0.2435, 0.5826], ["Te", "4a", 0.0212, 0.2454, 0.8137], ["Te", "4a", 0.0916, 0.2422, 0.5199], ["Te", "4a", 0.1445, 0.2491, 0.2073], ["Te", "4a", 0.2779, 0.5111, 0.4974], ["Te", "4a", 0.3149, 0.0116, 0.0304], ["Te", "4a", 0.343, 0.2648, 0.7957]], "relaxed_in": "r²SCAN+rVV10", "starting_structure": "a calculated one from the Alexandria database"}, "ground_state": {"method": "r²SCAN+rVV10", "program": "dft", "energy_above_hull_meV_per_atom": 125, "magnetic_order": "none"}, "notes_on_the_results": {"notes": ["Without the coupling, neither edge is a threefold level that lies clear of the other bands, so no split-off energy is given.", "Spins at the valence edge: the band's two branches lie 77 meV apart. The edge lies 0.155 Å⁻¹ from the zone-boundary point k = (1, 0, −0.5), where time reversal makes them meet, and 417 meV higher than the band there. That is more than the splitting, so the edge has been moved by something else, and no linear coefficient describes it.", "Spins at the conduction edge: the band's two branches lie 103 meV apart. The edge lies 0.173 Å⁻¹ from the zone-boundary point k = (1, 0, −0.5), where time reversal makes them meet, and 299 meV lower than the band there. That is more than the splitting, so the edge has been moved by something else, and no linear coefficient describes it.", "The remaining notes are on the crystal's structure and ground state.", "The crystal's relaxation moved far from the starting structure.", "The ground state's band edges weren't searched for again with spin–orbit coupling, so its gap with that may be too wide."]}, "run_times": {"this_property": ["r²SCAN single point (22 atoms, 12 k-points): 46 s on 4 vCPUs (Intel Xeon).", "r²SCAN single point (22 atoms, 60 k-points): 29 s on 16 vCPUs (Intel Xeon).", "r²SCAN single point with band energies, 2 runs (22 atoms, 30 k-points): 26 s (bands at 20 k-points) and 1.9 min (bands at 84 k-points) on 16 vCPUs.", "r²SCAN+SOC single point with band energies (22 atoms, 24 k-points, with a search for the band edges over many further k-points): 3.4 min on 16 vCPUs (AMD EPYC).", "Together these used 1.7 vCPU-hours."]}}